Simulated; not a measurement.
{"formula": "Sr3Ni4Ge4", "space_group": "I-43m", "property": "relaxed structure and formation energy", "method": {"name": "r²SCAN", "program": "dft", "known_error": "On magnetic metals in our tests, it missed measured formation enthalpies by 0.08 eV per atom and volumes by 2% on average. Its competing phases and elements may have used any of our builds. Put on one zero, their energies agreed within 0.13 meV per atom in nine of ten, but about one magnetic run in fifty ended in another state."}, "notes": ["A learned potential took the relaxation's first steps, and DFT finished it. No distortion of lower symmetry was looked for, except any that an order of spins or orbitals brings, so the crystal may be unstable against one.", "The hull is built from a list of measured and predicted phases of these elements, in the same method. Most of those were relaxed by a learned potential and then loosely by DFT, which in a few left the potential's cell as it was.", "In our tests the cohesive energies of 22 transition metals missed by 0.4 eV per atom on average, and a compound carries its elements' errors in proportion.", "The states at the Fermi level are averaged over about 0.1 eV.", "The formation energy is relative to fcc Sr (ferromagnetic in r²SCAN, unlike the real metal; the moments lower that metal by about 8 meV per Sr atom), ferromagnetic fcc Ni and diamond Ge."], "caution": "Some of these results are doubtful; see the notes after them.", "values": {"formation_energy_eV_per_atom": -0.49, "energy_above_hull_meV_per_atom": 49, "cohesive_energy_eV_per_atom": 4.08, "band_gap_eV": 0.0, "states_at_fermi_level_per_eV_per_atom": 0.39, "unenhanced_sommerfeld_coefficient_mJ_per_K2_per_mol_of_atoms": 0.91, "density_g_per_cm3": 6.23, "volume_Å3_per_atom": 19.08, "magnetic_order": "ferromagnetic", "kind_of_order_is_decided_in_this_method": true, "net_moment_μB_per_formula_unit": 1.86, "dimensions_of_bonding": 3, "is_polar": false, "nearest_neighbours_Å": {"Ni–Ge": 2.38, "Sr–Ge": 3.07}, "neighbours": {"Sr": "8 Ge (4 at 3.07 and 4 at 3.58 Å), 4 Ni at 3.10 Å and 4 Sr at 3.74 Å", "Ni": "4 Ge (1 at 2.38 and 3 at 2.46 Å), 3 Ni at 2.70 Å and 3 Sr at 3.10 Å", "Ge": "4 Ni (1 at 2.38 and 3 at 2.46 Å) and 6 Sr (3 at 3.07 and 3 at 3.58 Å)"}, "shortest_distances_of_other_pairs_Å": {"Ge–Ge": 3.96}, "lowest_mixture_of_other_formulas": [{"formula": "SrNiGe", "space_group": "P2_13", "share_of_atoms": 0.545, "formation_energy_eV_per_atom": -0.554, "structure_is_by_analogy": true}, {"formula": "SrNi2Ge2", "space_group": "I4/mmm", "share_of_atoms": 0.455, "formation_energy_eV_per_atom": -0.521, "structure_is_from": "the Materials Project"}], "energy_above_that_mixture_meV_per_atom": 49}, "structure": {"cell": {"a": 7.488}, "sites": [["Sr", "6b", 0, 0.5, 0.5], ["Ni", "8c", 0.1274, 0.1274, 0.1274], ["Ge", "8c", 0.3108, 0.3108, 0.3108]], "relaxed_in": "r²SCAN", "before_relaxation": {"source": "a calculated one from the Alexandria database", "space_group": "I-43m", "cell": {"a": 7.554}, "sites": [["Sr", "6b", 0, 0.5, 0.5], ["Ni", "8c", 0.1301, 0.1301, 0.1301], ["Ge", "8c", 0.3119, 0.3119, 0.3119]]}}, "notes_on_the_results": {"notes": ["The SrNiGe in the mixture lies 3 meV per atom below a measured form, which is in space group Pnma (COD 4335169).", "Another structure of this formula, one from OQMD in space group Immm, lies 9 meV per atom above the crystal.", "DFT often gives a metal weak moments that the real one lacks, so this one's may not be real."]}, "run_times": {"relaxation_and_ground_state": ["The learned potential PET-OMat, first guess at the structure, which DFT may not use (11 atoms): 11 s on 4 vCPUs (AMD EPYC).", "r²SCAN single point, 6 runs: from 14 s (11 atoms, 4×4×4 k-mesh, spin-polarised) to 59 s (11 atoms, 6×6×6 k-mesh, spin-polarised, light settings) on 4 vCPUs (Intel Xeon), summing to 3.4 min.", "r²SCAN single point, 4 runs (22 atoms, spin-polarised): from 11 s (108 k-points, light settings) to 85 s (256 k-points) on 16 vCPUs, summing to 2.6 min.", "r²SCAN relaxation, 3 runs (spin-polarised): from 24 s (11 atoms, 6×6×6 k-mesh, 4 steps) to 2.6 min (22 atoms, 96 k-points, 5 steps) on 16 vCPUs (Intel Xeon), summing to 4.6 min.", "r²SCAN single point with band energies (11 atoms, 8×8×8 k-mesh, bands at 50 k-points, spin-polarised): 41 s on 16 vCPUs (Intel Xeon).", "r²SCAN single point with band energies (11 atoms, 8×8×8 k-mesh, bands at 6 k-points, spin-polarised): 66 s on 4 vCPUs (Intel Xeon).", "Together these used 2.4 vCPU-hours."]}}